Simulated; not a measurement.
{"subject": "Segregation of Si to the coincidence interface of Mo(001) with TiN(001)", "series": ["Guests at the coincidence interface of Mo(001) with TiN(001), in which the guest changes", "Si at the interfaces of Mo (bcc), in which the other material or the faces that meet changes"], "method": "Plane-wave PAW r²SCAN, at a cutoff of 510 eV, with no spin–orbit coupling, zero-point energy or entropy. The periodic cell has 146 sites and one guest for every 0.79 nm² of the interface, 8.9 Å from its images. Its size is fixed, and its second interface, whose atoms are held, is 15.0 Å away across the Mo. The learned potential PET-MAD proposed forms at the interface from 74 starts. r²SCAN relaxed 6 of those forms, mostly the likeliest to be lowest. The perfect crystal, in a cell of 128 sites, was searched likewise. The starts had the guest both on sites and in holes, and an atom that it replaces goes to the perfect crystal. The interface has more symmetry than the whole cell, so some of the forms that were relaxed may be near copies. Only the lowest of any that match is listed. A guest beside a vacancy wasn't tried, and a large one may lie lower there. Nor was it tried on the sites of the TiN or inside that, where it may lie lower. Relaxations ran to 0.015 eV/Å, looser than the program's default, on 5 k-points with a Gaussian smearing of 0.25 eV. Each energy is a single point on 33 k-points, at a smearing of 0.15 eV, with a search for lower electronic states, extrapolated to no smearing. In those the program solves a few k-points and interpolates to the rest, which isn't its default, and the search's trials take a coarser mesh. The other cells' meshes are about as dense. The other methods are such single points on r²SCAN's lowest structures, scaled to their own volume of Mo: PBEsol (480 eV, lengths × 0.9932) and RPBE (480 eV, lengths × 1.008). Neighbours are an element's atoms up to 1.25 times as far as its nearest. A segregation energy is a form's energy less that of the guest's lowest form in the perfect crystal, so a negative one means that the interface binds it. Whether the guest would dissolve or precipitate isn't tested.", "known_errors": "In our tests on 6 cases at interfaces, twice the area moved the lowest segregation energy by 0.04 eV on average (8% of the mean size, and at most 0.11 eV), and the change in the work of separation by 0.07 eV on average (8% of the mean size, and at most 0.18 eV). Harder searches on other potentials found a form over 0.05 eV lower, in the bulk or at the interface, in none of 20 random cases, and on the faces in 4 of 20. None of those tests had a compound wire or SiO2. ", "lab_check": "Too few measurements could be compared to pass or fail our segregation energies at interfaces. Against the only one, a loosely measured enthalpy at Al's interface with Al₂O₃, r²SCAN bound the guest too weakly, by 57% of the measured size.", "clean_interface": {"method": "r²SCAN", "surface_cells_of_wire_and_partner": [8, 9], "angle_between_their_shortest_lattice_vectors_deg": 45.0, "wire_strain_percent": 0, "partner_principal_strains_percent": [-0.7, -0.7], "wire_thickness_A": 15.0, "partner_thickness_A": 8.7, "wire_atoms_in_a_full_layer": 8, "wire_atoms_added_at_the_interface": 2, "wires_outer_layers": [{"atoms": 10, "spacing_from_the_partners_first_layer_A": 2.23}], "pairs_across_the_interface": {"Mo-N": {"shortest_A": 2.03, "within_2.7_A": {"pairs_per_nm2": 11.3, "mean_A": 2.19}}, "Mo-Ti": {"shortest_A": 2.56, "within_3.77_A": {"pairs_per_nm2": 46.6, "mean_A": 3.04}}}, "work_of_separation_J_m2": 2.38, "parted_face": "The faces keep the interface's own arrangement or number of atoms, so they aren't both perfect.", "work_of_adhesion_against_a_perfect_face_J_m2": 2.26, "work_of_parting_one_layer_within_the_wire_J_m2": 4.89, "found_by": "learned potentials' searches over translations and the number of the wire's atoms, with the lowest forms relaxed in r²SCAN. The orientation and termination were chosen, and the interface was kept sharp."}, "in_the_perfect_crystal": [{"form": "in place of Mo", "r²SCAN": {"site_without_the_guest": {"neighbours": "14 Mo at a mean 2.91 Å", "Voronoi_volume_A3": 15.6}, "guest_to_neighbours_A": {"Mo": [2.73, 2.74, 2.74, 2.74, 2.74, 2.74, 2.74, 2.74, 3.11, 3.11, 3.11, 3.11, 3.11, 3.11]}, "guest_Voronoi_volume_A3": 15.6, "largest_move_of_the_host_A": 0.04, "guest_Bader_charge_e": -0.56}}], "at_the_interface": [{"form": "in place of Mo, 1.8 Å from the plane", "r²SCAN": {"site_without_the_guest": {"neighbours": "1 Ti at a mean 2.56 Å, 9 Mo at a mean 2.73 Å and 4 N at a mean 3.54 Å", "Voronoi_volume_A3": 15.3}, "guest_to_neighbours_A": {"Mo": [2.59, 2.59, 2.6, 2.6, 2.71, 2.71, 2.72, 2.72, 2.72], "Ti": [2.6], "N": [3.54, 3.55, 3.56, 3.56]}, "guest_Voronoi_volume_A3": 14.2, "largest_move_of_the_host_A": 0.23, "guest_Bader_charge_e": -0.89, "segregation_energy_eV": -1.86}}, {"form": "in place of Mo, 1.7 Å from the plane", "r²SCAN": {"site_without_the_guest": {"neighbours": "1 N at a mean 2.32 Å, 7 Mo at a mean 2.81 Å and 4 Ti at a mean 3.15 Å", "Voronoi_volume_A3": 16.3}, "guest_off_that_site_A": 0.79, "guest_to_neighbours_A": {"Mo": [2.5, 2.5, 2.6, 2.61, 2.62, 2.62, 2.89, 3.0], "Ti": [2.79], "N": [3.18, 3.61, 3.62, 3.94]}, "guest_Voronoi_volume_A3": 15.4, "largest_move_of_the_host_A": 0.22, "guest_Bader_charge_e": -0.64, "segregation_energy_eV": -1.14}}, {"form": "in place of Mo, 0.8 Å from the plane (the tightest site)", "r²SCAN": {"site_without_the_guest": {"neighbours": "1 N at a mean 2.03 Å and 4 Mo at a mean 2.58 Å", "Voronoi_volume_A3": 15.1}, "guest_off_that_site_A": 0.56, "guest_to_neighbours_A": {"N": [1.8], "Mo": [2.44, 2.46, 2.46, 2.53, 2.58]}, "guest_Voronoi_volume_A3": 11.7, "largest_move_of_the_host_A": 0.9, "guest_Bader_charge_e": -0.01, "segregation_energy_eV": -0.43}}, {"form": "interstitial, 1.9 Å from the plane", "r²SCAN": {"nearest_site_of_the_clean_cell_A": 1.26, "guest_to_neighbours_A": {"Mo": [2.33, 2.41, 2.41, 2.5, 2.51, 2.71, 2.73, 2.73, 2.78], "Ti": [2.92]}, "guest_Voronoi_volume_A3": 12.9, "largest_move_of_the_host_A": 1.07, "guest_Bader_charge_e": -0.6, "segregation_energy_eV": -0.18}}], "lowest_form": {"segregation_energy_eV": {"r²SCAN": -1.86, "PBEsol": -1.75, "RPBE": -1.73}, "agreement": "The methods agree on the sign. In r²SCAN, PBEsol and RPBE the interface binds the guest. They span 0.13 eV, or 7% of the largest."}, "cohesion": {"method": "The cell is parted between its two materials by 13 Å of vacuum, with a dipole correction, and relaxed. The change in the work of separation is the guest's energy on the faces less that in its lowest form at the interface (Rice and Wang's measure), so a positive one strengthens it and a negative one embrittles it. This is ideal brittle parting, with no plasticity, and it matters only as far as the guest gathers there. r²SCAN relaxed 4 of the potential's forms on the faces. Some places that would also draw an added Mo atom out of the perfect crystal aren't counted for an added guest. The two materials stay joined at the cell's second interface.", "lab_check": "This sort missed its lab check, of the sign of a guest's effect on adhesion. With the guest in the lowest form that counted on either face, r²SCAN (in some cases r²SCAN+rVV10) had the right sign in 12 of 13 cases where it lowers a measured adhesion, and in 6 of 11 where it raises one (3 of 11 before we found values on oxides' faces unsound, and stopped counting them). With the guest kept on the wire's face those were 9 of 13 and 9 of 11. Most of the measurements are loose, and a bare face can be far more reactive than a real one.", "with_the_guest_on_the_face_of_the_wire": {"form": "in place of Mo, in the outermost plane of the face of Mo", "r²SCAN": {"site_without_the_guest": {"neighbours": "5 Mo at a mean 2.62 Å"}, "guest_to_neighbours_A": {"Mo": [2.54, 2.54, 2.56, 2.56, 2.73, 3.0]}, "largest_move_of_the_host_A": 0.11, "guest_Bader_charge_e": -0.59, "change_in_work_function_eV": 0.31, "segregation_energy_eV": -1.94}, "change_in_work_of_separation_eV_per_guest": {"r²SCAN": -0.09, "PBEsol": -0.04, "RPBE": -0.04}, "at_this_coverage": {"r²SCAN": {"J_m2": -0.02, "percent_of_the_clean_work": -0.8}}, "agreement": "In r²SCAN it lowers the work of separation of the interface. In PBEsol and RPBE the value is within 0.05 eV of zero. They span 0.05 eV, or 56% of the largest."}, "with_the_guest_on_the_face_of_the_other_material": {"form": "added, 1.6 Å beyond the outermost plane of the face of TiN", "r²SCAN": {"guest_to_neighbours_A": {"N": [1.81]}, "largest_move_of_the_host_A": 0.15, "guest_Bader_charge_e": 0.05, "change_in_work_function_eV": 0.92, "segregation_energy_eV": 1.15}, "change_in_work_of_separation_eV_per_guest": {"r²SCAN": 3.01, "PBEsol": 3.15, "RPBE": 2.95}, "at_this_coverage": {"r²SCAN": {"J_m2": 0.61, "percent_of_the_clean_work": 25.5}}, "agreement": "The methods agree on the sign. In r²SCAN, PBEsol and RPBE it raises the work of this parting, which isn't the easiest. They span 0.20 eV, or 6% of the largest."}}, "structure": {"about": "The lowest form at the interface, relaxed in r²SCAN, in Å, from the guest outwards. The interface is normal to z.", "cell": [[6.301, 6.301, 0.0], [-6.301, 6.301, 0.0], [-0.391, -0.391, 23.641]], "atoms": "Si 0.00 0.00 0.00; Mo -1.64 -1.65 -1.14; Mo 1.65 1.64 -1.15; Mo -1.65 1.65 -1.15; Mo 1.65 -1.65 -1.15; Ti 0.00 0.00 2.60; Mo 2.60 0.00 0.76; Mo 0.00 2.61 0.76; Mo 0.01 -2.61 0.75; Mo 0.00 0.00 -2.72; Mo -2.62 0.00 0.75; N -2.11 0.00 2.85; N 0.00 -2.11 2.85; N 0.00 2.11 2.87; N 2.11 0.00 2.87; Mo -3.12 0.00 -2.72; Mo 0.00 3.12 -2.72; Mo 3.12 0.00 -2.72; Mo 0.00 -3.12 -2.72; Ti -2.06 -2.06 3.02; Ti 2.06 2.06 3.03; Ti -2.06 2.06 3.03; Ti 2.06 -2.06 3.03; Mo 2.24 -4.06 0.99; Mo 4.07 -2.23 1.00; Mo -4.07 -2.24 0.99; Mo -2.24 -4.07 0.99; Mo 1.58 1.58 -4.31; Mo -1.58 1.58 -4.31; Mo 1.58 -1.58 -4.31; Mo -1.58 -1.58 -4.31; N 0.00 0.00 5.02; Ti 0.00 4.26 2.98; Ti 4.26 0.00 2.98; Ti 0.00 -4.26 2.98; Ti -4.26 0.00 2.99; Mo 3.15 3.15 -2.69; Mo -3.15 3.15 -2.69; Mo -1.45 4.85 -1.23; Mo 1.45 4.85 -1.24; Mo -4.85 1.45 -1.24; Mo 4.85 1.45 -1.24; Ti -2.07 0.00 5.05; Ti 0.00 -2.07 5.05; Ti 0.00 2.08 5.07; Ti 2.08 0.00 5.07; N -2.10 -4.20 3.03; N -4.20 -2.10 3.03; N -4.20 2.10 3.04; N -2.10 4.20 3.04; Mo 0.00 0.00 -5.84; N -2.10 -2.10 5.06; N -2.10 2.10 5.08; N 2.10 -2.10 5.08; N 2.10 2.10 5.08; Mo -6.30 0.00 0.55; Mo 4.72 -1.59 -4.30; N -4.19 0.00 5.08; N 0.00 -4.19 5.08; Mo 4.72 1.58 -4.32; Mo 1.58 4.72 -4.32; Mo 1.58 -4.72 -4.32; N 4.19 0.00 5.10; N 0.00 4.19 5.10; Mo 3.14 0.00 -5.85; Mo 0.00 3.14 -5.85; Mo -3.14 0.00 -5.86; Mo 0.00 -3.14 -5.86; Mo 0.00 6.30 -2.80; Ti -2.10 -4.21 5.06; Ti -4.21 -2.10 5.06; Ti -4.21 2.10 5.08; Ti -2.09 4.21 5.08; N -6.30 0.00 2.88; Ti -0.01 -0.01 7.21; Mo 3.15 3.15 -5.85; Mo -3.15 3.15 -5.85; N -2.10 0.01 7.19; N 0.01 -2.10 7.19; N 0.00 2.10 7.19; N 2.10 0.00 7.19; Ti -2.11 -2.11 7.19; Ti 2.12 2.12 7.19; Mo 1.57 1.57 -7.46; Mo -1.58 1.57 -7.47; Mo 1.57 -1.58 -7.47; Ti 2.13 -2.10 7.21; Ti -2.10 2.13 7.21; Mo -1.58 -1.58 -7.49; Ti 0.00 -6.30 5.13; Ti -0.02 -4.18 7.21; Ti -4.18 -0.02 7.21; Ti -0.02 4.20 7.25; Ti 4.20 -0.02 7.25; N -4.20 2.10 7.20; Mo 6.30 0.00 -5.88; N -4.21 -2.10 7.22; N -2.10 -4.21 7.22; N 4.21 -2.10 7.24; Mo -1.58 4.72 -7.42; Mo 4.72 1.58 -7.46; Mo 1.58 4.72 -7.46; Mo -4.73 1.57 -7.47; Mo -0.01 -0.01 -9.02; N -0.01 -0.01 9.36; Ti 2.04 0.05 9.26; Ti 0.05 2.04 9.26; Ti 0.02 -2.09 9.28; Ti -2.09 0.02 9.28; Mo 3.13 0.01 -9.00; Mo 0.01 3.13 -9.00; Mo -3.14 0.00 -9.02; Mo 0.00 -3.14 -9.02; N -6.30 0.00 7.20; N -2.09 -2.09 9.16; N 2.13 2.13 9.35; N -2.12 2.12 9.37; N 2.12 -2.12 9.37; Mo -3.16 3.14 -9.01; Mo 3.16 3.16 -9.01; N -0.01 -4.16 9.36; N -4.16 -0.01 9.36; N -0.03 4.19 9.47; N 4.19 -0.03 9.47; Ti -4.24 2.06 9.27; Ti -2.09 4.21 9.36; Ti -4.25 -2.09 9.36; Ti -2.09 -4.25 9.36; Mo 1.57 1.57 -10.64; Mo -1.57 1.56 -10.65; Mo 1.56 -1.57 -10.65; Mo -1.58 -1.58 -10.69; Mo 0.01 6.31 -9.00; Ti -6.23 0.07 9.23; Mo -0.33 -0.33 11.52; Mo 4.72 -1.58 -10.46; Mo 4.73 1.60 -10.60; Mo 1.60 4.73 -10.61; Mo 1.57 -4.73 -10.64; Mo 2.99 -0.50 11.56; Mo -0.50 2.99 11.56; Mo -3.65 -0.35 11.51; Mo -0.35 -3.65 11.51; Mo 2.66 2.66 11.50; Mo -3.38 2.92 11.52; Mo -0.58 5.73 11.59"}, "run_times": ["relaxations with the learned potential PET-MAD, which propose the guest's sites, 3 runs (128 to 146 atoms): 60 to 601 s each on 16 vCPUs (AMD EPYC, Intel Xeon).", "r²SCAN relaxation, 15 runs (128 to 147 atoms): 151 to 963 s each on 8 vCPUs (AMD EPYC, Intel Xeon).", "r²SCAN single point, with a search for lower electronic states, in the DFT code, 12 runs (128 to 147 atoms): 35 to 94 s each on one H200.", "r²SCAN single point, with a search for lower electronic states, in the DFT code (128 atoms): 518 s on 16 vCPUs (AMD EPYC).", "PBEsol stresses of the perfect crystal, for its lattice, in the DFT code (1 atoms): 5 s on 16 vCPUs (AMD EPYC).", "PBEsol single point, with a search for lower electronic states, in the DFT code, 2 runs (128 atoms): 269 to 347 s each on 16 vCPUs (AMD EPYC, Intel Xeon).", "RPBE stresses of the perfect crystal, for its lattice, in the DFT code (1 atoms): 4 s on 16 vCPUs (AMD EPYC).", "RPBE single point, with a search for lower electronic states, in the DFT code, 2 runs (128 atoms): 164 to 321 s each on 16 vCPUs (AMD EPYC).", "PBEsol single point, with a search for lower electronic states, in the DFT code, 4 runs (146 to 147 atoms): 25 to 49 s each on one H200.", "PBEsol single point, with a search for lower electronic states, in the DFT code, 2 runs (146 atoms): 28 to 34 s each on one H100.", "RPBE single point, with a search for lower electronic states, in the DFT code, 6 runs (146 to 147 atoms): 24 to 37 s each on one H200.", "r²SCAN relaxation, 5 runs (146 to 147 atoms): 21 to 29 s each on one H200.", "r²SCAN relaxation (146 atoms): 567 s on 16 vCPUs (AMD EPYC)."]}